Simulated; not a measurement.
{"series": "Responses to fields and strains: Fluorite oxides with 4 Mo on cation sites and 2 cation vacancies, in a cell of 32 formula units, stress-free", "what_changes": "the host", "about": "These values are gathered from the members' own records, and the series may have further members that aren't given here. A pair of members is compared in the methods that have both. The methods disagree on it if two put it in opposite orders, each by more than any stated margin, and it's otherwise too close to tell if one is within that margin. Signs are counted likewise. A percentage is null where the mean size is within the margin. Agreement between methods doesn't show that they're right.", "quantities": [{"quantity": "the polar phase's mean static permittivity", "methods_and_checks": ["DFT, for one domain at 0 K, from structures that the learned potential PET-MAD proposed. Each functional has its own relaxations. Against measurements, the static permittivity of stress-free cells in r²SCAN+rVV10 had errors of −31 to +145% (8 values) in HfO2 and its alloys and −11 to +27% (6 values) in ZrO2 and its alloys."], "members": [{"member": "Hf0.5Zr0.5O2", "note": "In r²SCAN the polar cell lies 27% of the way from the pure phase to the monoclinic phase, so its piezoelectric constants can be far from an undistorted one's.", "r²SCAN+rVV10": 27.8, "r²SCAN": 28.6, "PBEsol": 29.0, "LDA": 26.4}, {"member": "HfO2", "note": "Its own record lists a doubt. In r²SCAN the polar cell would deform if it were wholly free, so its permittivity is only that of a held cell.", "r²SCAN+rVV10": 25.5, "PBEsol": 27.5, "LDA": 24.5, "HSE06": 24.8}, {"member": "ZrO2", "note": "In HSE06 the polar cell lies 29% of the way from the pure phase to the tetragonal phase, so its piezoelectric constants can be far from an undistorted one's.", "r²SCAN+rVV10": 30.2, "r²SCAN": 30.0, "PBEsol": 32.0, "LDA": 29.0, "HSE06": 30.6}]}, {"quantity": "the polar phase's e33, in C/m²", "methods_and_checks": ["DFT, for one domain at 0 K, from structures that the learned potential PET-MAD proposed. Each functional has its own relaxations. Signs are for an axis along the polarisation, as counted from the fluorite structure. This quantity wasn't checked against measurements in HfO2 or ZrO2."], "members": [{"member": "Hf0.5Zr0.5O2", "note": "In r²SCAN the polar cell lies 27% of the way from the pure phase to the monoclinic phase, so its piezoelectric constants can be far from an undistorted one's.", "r²SCAN+rVV10": -1.21, "r²SCAN": -1.26, "PBEsol": -0.95, "LDA": -2.48}, {"member": "HfO2", "note": "Its own record lists a doubt. In r²SCAN the polar cell would deform if it were wholly free.", "r²SCAN+rVV10": -1.87, "PBEsol": -1.87, "LDA": -1.71, "HSE06": -1.05}, {"member": "ZrO2", "note": "In HSE06 the polar cell lies 29% of the way from the pure phase to the tetragonal phase, so its piezoelectric constants can be far from an undistorted one's.", "r²SCAN+rVV10": -1.65, "r²SCAN": -1.17, "PBEsol": -1.75, "LDA": -1.33, "HSE06": -0.39}], "agreement": {"margin": 0.015, "all methods": {"on_each_member's_sign": {"agree": 3, "disagree": 0}, "on_each_pair's_order": {"agree": 1, "disagree": 2}}, "PBEsol against r²SCAN+rVV10": {"on_each_member's_sign": {"agree": 3, "disagree": 0}, "on_each_pair's_order": {"agree": 3, "disagree": 0}, "mean_difference": 0.0533, "mean_absolute_difference_as_percent_of_the_mean_size": 7.6, "mean_absolute_difference_in_changes_between_members_as_percent_of_their_mean_size": 54.5}, "LDA against r²SCAN+rVV10": {"on_each_member's_sign": {"agree": 3, "disagree": 0}, "on_each_pair's_order": {"agree": 1, "disagree": 2}, "mean_difference": -0.263, "mean_absolute_difference_as_percent_of_the_mean_size": 37.0, "mean_absolute_difference_in_changes_between_members_as_percent_of_their_mean_size": 240.9}, "r²SCAN against r²SCAN+rVV10": {"on_each_member's_sign": {"agree": 2, "disagree": 0}, "on_each_pair's_order": {"agree": 0, "disagree": 1}, "mean_difference": 0.215, "mean_absolute_difference_as_percent_of_the_mean_size": 18.5, "mean_absolute_difference_in_changes_between_members_as_percent_of_their_mean_size": 120.5}, "HSE06 against r²SCAN+rVV10": {"on_each_member's_sign": {"agree": 2, "disagree": 0}, "on_each_pair's_order": {"agree": 1, "disagree": 0}, "mean_difference": 1.04, "mean_absolute_difference_as_percent_of_the_mean_size": 59.1, "mean_absolute_difference_in_changes_between_members_as_percent_of_their_mean_size": 200.0}}}, {"quantity": "the polar phase's d33 with its plane clamped, in pm/V", "methods_and_checks": ["DFT, for one domain at 0 K, from structures that the learned potential PET-MAD proposed. Each functional has its own relaxations. Signs are for an axis along the polarisation, as counted from the fluorite structure. This quantity wasn't checked against measurements in HfO2 or ZrO2."], "members": [{"member": "Hf0.5Zr0.5O2", "note": "In r²SCAN the polar cell lies 27% of the way from the pure phase to the monoclinic phase, so its piezoelectric constants can be far from an undistorted one's. The polar phase's softest strain has a modulus of 22 GPa in r²SCAN+rVV10, 4 GPa in r²SCAN, 20 GPa in PBEsol and 46 GPa in LDA, so the constants d that involve it are uncertain.", "r²SCAN+rVV10": -3.94, "r²SCAN": -4.72, "PBEsol": -3.01, "LDA": -10.36}, {"member": "HfO2", "note": "Its own record lists a doubt. In r²SCAN the polar cell would deform if it were wholly free. The polar phase's softest strain has a modulus of 50 GPa in r²SCAN+rVV10, 41 GPa in PBEsol, 64 GPa in LDA and 35 GPa in HSE06, so the constants d that involve it are uncertain.", "r²SCAN+rVV10": -5.92, "PBEsol": -6.36, "LDA": -5.26, "HSE06": -3.21}, {"member": "ZrO2", "note": "In HSE06 the polar cell lies 29% of the way from the pure phase to the tetragonal phase, so its piezoelectric constants can be far from an undistorted one's. The polar phase's softest strain has a modulus of 36 GPa in r²SCAN+rVV10, 33 GPa in r²SCAN, 33 GPa in PBEsol, 50 GPa in LDA and 27 GPa in HSE06, so the constants d that involve it are uncertain.", "r²SCAN+rVV10": -5.18, "r²SCAN": -3.79, "PBEsol": -5.85, "LDA": -4.21, "HSE06": -1.05}], "agreement": {"margin": 0.05, "all methods": {"on_each_member's_sign": {"agree": 3, "disagree": 0}, "on_each_pair's_order": {"agree": 1, "disagree": 2}}, "PBEsol against r²SCAN+rVV10": {"on_each_member's_sign": {"agree": 3, "disagree": 0}, "on_each_pair's_order": {"agree": 3, "disagree": 0}, "mean_difference": -0.06, "mean_absolute_difference_as_percent_of_the_mean_size": 13.6, "mean_absolute_difference_in_changes_between_members_as_percent_of_their_mean_size": 80.8}, "LDA against r²SCAN+rVV10": {"on_each_member's_sign": {"agree": 3, "disagree": 0}, "on_each_pair's_order": {"agree": 1, "disagree": 2}, "mean_difference": -1.6, "mean_absolute_difference_as_percent_of_the_mean_size": 53.5, "mean_absolute_difference_in_changes_between_members_as_percent_of_their_mean_size": 373.2}, "r²SCAN against r²SCAN+rVV10": {"on_each_member's_sign": {"agree": 2, "disagree": 0}, "on_each_pair's_order": {"agree": 0, "disagree": 1}, "mean_difference": 0.305, "mean_absolute_difference_as_percent_of_the_mean_size": 23.8, "mean_absolute_difference_in_changes_between_members_as_percent_of_their_mean_size": 175.0}, "HSE06 against r²SCAN+rVV10": {"on_each_member's_sign": {"agree": 2, "disagree": 0}, "on_each_pair's_order": {"agree": 1, "disagree": 0}, "mean_difference": 3.42, "mean_absolute_difference_as_percent_of_the_mean_size": 61.6, "mean_absolute_difference_in_changes_between_members_as_percent_of_their_mean_size": 191.9}}}, {"quantity": "the tetragonal phase's mean static permittivity", "methods_and_checks": ["DFT, for one domain at 0 K, from structures that the learned potential PET-MAD proposed. Each functional has its own relaxations. Against measurements, the static permittivity of stress-free cells in r²SCAN+rVV10 had errors of −31 to +145% (8 values) in HfO2 and its alloys and −11 to +27% (6 values) in ZrO2 and its alloys."], "members": [{"member": "Hf0.5Zr0.5O2", "note": "In every method the tetragonal cell has distorted with the cell's own period, and only 27 to 46% of the Hf and Zr that could have eight bonds keep them. That can halve its permittivity.", "r²SCAN+rVV10": 31.9, "r²SCAN": 31.5, "PBEsol": 32.6, "LDA": 32.4, "HSE06": 30.8}, {"member": "HfO2", "note": "In every method the tetragonal cell has distorted with the cell's own period, and only 38 to 50% of the Hf and Zr that could have eight bonds keep them. That can halve its permittivity. The tetragonal phase's atoms moved further after its cell was relaxed, which leaves a stress of 0.3 GPa in LDA.", "r²SCAN+rVV10": 34.5, "r²SCAN": 32.5, "PBEsol": 34.9, "LDA": 35.2, "HSE06": 28.9}, {"member": "ZrO2", "note": "In every method the tetragonal cell has distorted with the cell's own period, and only 54 to 62% of the Hf and Zr that could have eight bonds keep them. That can halve its permittivity.", "r²SCAN+rVV10": 33.7, "r²SCAN": 34.0, "PBEsol": 34.7, "LDA": 34.8, "HSE06": 32.1}], "agreement": {"margin": 0.3, "all methods": {"on_each_member's_sign": {"agree": 3, "disagree": 0}, "on_each_pair's_order": {"agree": 1, "disagree": 2}}, "r²SCAN against r²SCAN+rVV10": {"on_each_member's_sign": {"agree": 3, "disagree": 0}, "on_each_pair's_order": {"agree": 2, "disagree": 1}, "mean_difference": -0.7, "mean_absolute_difference_as_percent_of_the_mean_size": 2.7, "mean_absolute_difference_in_changes_between_members_as_percent_of_their_mean_size": 88.5}, "PBEsol against r²SCAN+rVV10": {"on_each_member's_sign": {"agree": 3, "disagree": 0}, "on_each_pair's_order": {"agree": 2, "disagree": 0, "too_close_to_tell": 1}, "mean_difference": 0.7, "mean_absolute_difference_as_percent_of_the_mean_size": 2.1, "mean_absolute_difference_in_changes_between_members_as_percent_of_their_mean_size": 23.1}, "LDA against r²SCAN+rVV10": {"on_each_member's_sign": {"agree": 3, "disagree": 0}, "on_each_pair's_order": {"agree": 3, "disagree": 0}, "mean_difference": 0.767, "mean_absolute_difference_as_percent_of_the_mean_size": 2.3, "mean_absolute_difference_in_changes_between_members_as_percent_of_their_mean_size": 23.1}, "HSE06 against r²SCAN+rVV10": {"on_each_member's_sign": {"agree": 3, "disagree": 0}, "on_each_pair's_order": {"agree": 1, "disagree": 2}, "mean_difference": -2.77, "mean_absolute_difference_as_percent_of_the_mean_size": 8.3, "mean_absolute_difference_in_changes_between_members_as_percent_of_their_mean_size": 173.1}}}, {"quantity": "the monoclinic phase's mean static permittivity", "methods_and_checks": ["DFT, for one domain at 0 K, from structures that the learned potential PET-MAD proposed. Each functional has its own relaxations. Against measurements, the static permittivity of stress-free cells in r²SCAN+rVV10 had errors of −31 to +145% (8 values) in HfO2 and its alloys and −11 to +27% (6 values) in ZrO2 and its alloys."], "members": [{"member": "Hf0.5Zr0.5O2", "r²SCAN+rVV10": 20.5, "r²SCAN": 20.7, "PBEsol": 21.8, "LDA": 20.3, "HSE06": 20.1}, {"member": "HfO2", "r²SCAN+rVV10": 19.2, "r²SCAN": 19.6, "PBEsol": 20.3, "LDA": 19.3, "HSE06": 18.9}, {"member": "ZrO2", "r²SCAN+rVV10": 21.3, "r²SCAN": 21.7, "PBEsol": 22.8, "LDA": 21.2, "HSE06": 21.0}], "agreement": {"margin": 0.2, "all methods": {"on_each_member's_sign": {"agree": 3, "disagree": 0}, "on_each_pair's_order": {"agree": 3, "disagree": 0}}, "r²SCAN against r²SCAN+rVV10": {"on_each_member's_sign": {"agree": 3, "disagree": 0}, "on_each_pair's_order": {"agree": 3, "disagree": 0}, "mean_difference": 0.333, "mean_absolute_difference_as_percent_of_the_mean_size": 1.6, "mean_absolute_difference_in_changes_between_members_as_percent_of_their_mean_size": 9.5}, "PBEsol against r²SCAN+rVV10": {"on_each_member's_sign": {"agree": 3, "disagree": 0}, "on_each_pair's_order": {"agree": 3, "disagree": 0}, "mean_difference": 1.3, "mean_absolute_difference_as_percent_of_the_mean_size": 6.4, "mean_absolute_difference_in_changes_between_members_as_percent_of_their_mean_size": 19.0}, "LDA against r²SCAN+rVV10": {"on_each_member's_sign": {"agree": 3, "disagree": 0}, "on_each_pair's_order": {"agree": 3, "disagree": 0}, "mean_difference": -0.0667, "mean_absolute_difference_as_percent_of_the_mean_size": 0.7, "mean_absolute_difference_in_changes_between_members_as_percent_of_their_mean_size": 14.3}, "HSE06 against r²SCAN+rVV10": {"on_each_member's_sign": {"agree": 3, "disagree": 0}, "on_each_pair's_order": {"agree": 3, "disagree": 0}, "mean_difference": -0.333, "mean_absolute_difference_as_percent_of_the_mean_size": 1.6, "mean_absolute_difference_in_changes_between_members_as_percent_of_their_mean_size": 4.8}}}]}